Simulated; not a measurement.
{"formula": "CuHg2BS4", "space_group": "I-4", "property": "point defect", "of": {"defect": "Si on B's site"}, "method": {"name": "r²SCAN supercell at one k-point, searched from several starting structures in PBEsol, corrected for its size, and set against HSE06's band edges", "program": "VASP 6.6.1, with our DFT code for the band edges and the permittivity, and pydefect 0.10.1 for the correction"}, "notes": ["Only the nearest neighbours are listed, so longer bonds may be left out.", "The remaining notes are on the crystal's structure and ground state.", "r²SCAN puts Cu's and Ag's filled d levels too high, so such a compound's gap is typically 0.6 to 1.1 eV too narrow, and can close."], "caution": "Some of these results are doubtful; see the notes after them.", "structure": {"cell": {"a": 5.493, "c": 10.195}, "sites": [["Cu", "2a", 0, 0, 0], ["Hg", "2b", 0, 0, 0.5], ["Hg", "2c", 0, 0.5, 0.25], ["B", "2d", 0, 0.5, 0.75], ["S", "8g", 0.1786, 0.2794, 0.8638]], "relaxed_in": "r²SCAN", "starting_structure": "a calculated one from the Alexandria database"}, "values": {"host_band_gap_eV": 1.25, "stable_charges": [1, 0], "further_charges_may_be_stable": true, "transition_levels": [{"charges": "+1/0", "above_valence_band_eV": 1.25, "below_conduction_band_eV": 0.01, "kind": "shallow donor"}], "formation_energy_with_fermi_level_at_valence_band_top_eV": {"+1": -0.57, "0": 0.68}, "formation_energy_with_fermi_level_in_mid_gap_eV": 0.05, "growth_for_these_energies": {"favours_the_defect": "most", "chemical_potentials_from_elements_at_0_K_eV": {"Si": -1.49, "B": -0.53}, "in_equilibrium_with": ["the phases into which the crystal would decompose, in its place", "elemental Hg", "solid HgS from the Materials Project", "solid CuBS₂ from the Materials Project", "solid B₂S₃ from our own calculations", "solid Cu₃SiS₄ from Alexandria"]}}, "ground_state": {"method": "r²SCAN", "program": "our DFT code", "energy_above_hull_meV_per_atom": 34, "magnetic_order": "none"}, "notes_on_the_results": {"notes": ["Charges from +1 to −1 were calculated, in a supercell of 48 atoms whose images lie 10.1 Å apart. There, at one mean-value k-point, away from Γ, VASP relaxed eleven defect structures with PBEsol, and then, with r²SCAN, the best at each charge that the defect held. A relaxation stops, often at its first step in the second functional, once it is predicted to gain under 4 meV more in the first or 8 meV in the second, and that gain is counted. One that runs out of steps may have up to 50 meV left. The size correction (after Kumagai and Oba) uses a static permittivity of 17.2 to 19.8 by axis, from our DFT code's perturbation theory with r²SCAN. That functional gives this crystal a direct gap of only 0.44 eV, so the permittivity is a rough one, from a coarse k-mesh that avoids the points of high symmetry.", "Aligned by the mean electrostatic potential, HSE06's valence-band top lies 0.59 eV below r²SCAN's, and its conduction-band bottom 0.21 eV above r²SCAN's, whose gap is 0.45 eV with the supercell's settings. These values leave out spin–orbit coupling, which hardly changes the ground state's gap. Unless it is said below, a deep level stays put while those edges move, so its depth changes by that edge's shift.", "The level (+1/0) is shallow: no deeper state of its electron was found by a search that began in PBEsol, and a hydrogen-like model with a calculated band mass of 0.14 free-electron masses binds it by under 0.01 eV.", "At a charge of +1, it has 4 S at 2.11 Å, where B had 4 S at 1.94 Å.", "These energies put the crystal 34 meV per atom above its competing phases of other formulas, so it is taken as level with them, which narrows the chemical potentials' range or fixes them.", "At a charge of −1 the extra electrons spread widely from each of the search's usual starting structures that settled in PBEsol, whose conduction band lies too low. So four distorted starting structures were relaxed again at a k-point where that band lies 0.67 eV higher. The lowest structure that kept those electrons localised was relaxed in r²SCAN at the usual k-point, but gave no such state there. A DX centre isn't ruled out.", "With the Fermi level at the valence-band top, the formation energy is 3.06 eV at a charge of −1. By these runs that charge is never stable, and in a larger cell the defect may not keep it.", "With the Fermi level less than 0.57 eV above the valence-band top its energy is below zero, so it would form until it had pushed the Fermi level back."], "on_the_method": {"known_error": "Twenty donors' levels were 0.15 eV from measured ones on average, but the seven deeper than 0.1 eV were 0.4 off and the worst 1.4; formation energies were 0.5 eV off for Schottky and Frenkel pairs, nearly all in halides, and a like calculation of neutral oxygen vacancies was 0.8 eV off."}}, "run_times": {"this_property": ["Our DFT code, HSE06 single point with band energies (8 atoms, 5×5×5 k-mesh, bands at 2 k-points): 1.9 min on 16 vCPUs (Intel Xeon).", "Our DFT code, r²SCAN single point with band energies (8 atoms, 128 k-points, bands at 4 k-points): 4 s on 4 vCPUs (AMD EPYC 9R45).", "Our DFT code, r²SCAN DFPT permittivity and Born charges with their ground state (8 atoms, 4×4×4 k-mesh): 3.5 min on 4 vCPUs (AMD EPYC 9R14).", "Our DFT code, r²SCAN DFPT Γ-point phonons with their ground state (8 atoms, 4×4×4 k-mesh): 15 min on 4 vCPUs (AMD EPYC 9R45).", "pydefect, finite-size charge corrections, 11 runs: 2 s each on 4 vCPUs (Intel Xeon), summing to 22 s.", "Its runs, timed or not, include those on the perfect crystal, and any on an element, but not those behind its hull of competing phases."]}}